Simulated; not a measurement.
{"material": "amorphous SiO₂/largely crystalline HfO₂ with an oxide layer of Al, at 3.6×10¹⁴ cations/cm²", "family": "thinner and thicker dipole layers between amorphous silica and largely crystalline hafnia", "design": {"dopant": "Al", "codopant": null, "share": 50, "cations": 4}, "added_cations_1e14_per_cm2": {"Al": 3.63}, "method": "Learned potentials made this structure. NEP89 quenched the two films, and PET-MAD relaxed them, and then, with every mass set to 25 u, melted the middle of the stack at 5000 K, held it at 3200 K for 4.5 ps, cooled it to 1400 K in 9 ps and then to 100 K, and relaxed it. r²SCAN at 500 eV (PAW, Γ point, dipole correction) then relaxed it for up to 12 steps, towards 0.12 eV/Å. Atoms tagged 0 stayed where the potentials put them, and those tagged 2 moved as one body. The undoped stacks' and crystalline oxides' values were calculated beforehand in the DFT code, with the same PAW files. A threshold shift is the vacuum step of a blank, which is the same stack with a layer of HfO₂, less this stack's. The blank's layer has as many cations as this one. What HSE06 adds to the blank is taken from a blank with eight. No cell was tested for whether bonds still join the silica to the hafnia.", "check_against_measurements": "At this dose the method failed its check. With La, Al and Y, mean shifts from the blank were 0.165 V off, where predicting no shift gives 0.166, though the three came out in the measured order. From the stack with no layer, which wasn't the check's zero, they were 0.05 V off. The measured values were interpolated or scaled from other doses, and the other elements and quantities are unchecked at this one. Measured with Al alone, in other stacks: +40 mV for each 10¹⁴/cm² (Suarez-Segovia et al., IEEE Electron Device Letters), and +0.12 V for 0.56 nm of its oxide (Zheng et al., IEEE Transactions on Electron Devices, 2022).", "limits": "There is no silicon channel, gate metal or fixed charge, and the layer was put at the interface by hand. The potentials have no explicit long-range electrostatics. PET-MAD's energies favour large dipoles more than r²SCAN's do, so it probably exaggerates differences between layers. The slab's free faces can set its gap. The melt's height is fixed by an assumed volume for each oxide, which the added thickness mostly repeats.", "note": "This is one small glass. Its step scatters from glass to glass by 0.6 to 1.2 V, depending on the layer, so only the mean of many is a prediction. A state's shares are as the DFT code divides it among the atoms, and another division would give other shares.", "zero_of_the_shifts": "The blank only adds HfO₂ to HfO₂, which should shift nothing, yet its vacuum step lies 0.21 ± 0.05 V from that of the stack with no layer, for an unknown cause. So the zero of these shifts is unsure by about that much, and those from the blank were mostly more negative than the measured ones.", "threshold_shift_of_all_cells_V": {"mean": 0.254, "standard_error": 0.081, "cells": 128, "mean_from_the_stack_with_no_layer": 0.468}, "r2SCAN": {"vacuum_step_hafnia_less_silica_eV": -2.142, "slab_gap_eV": 3.614, "highest_filled_state_shares": {"O": 0.94, "Si": 0.0, "Hf": 0.06, "Al": 0.0}, "lowest_empty_state_shares": {"O": 0.38, "Si": 0.0, "Hf": 0.62, "Al": 0.0}, "threshold_shift_V": 1.222, "largest_force_left_eV_per_angstrom": 0.082, "dopants": {"Al": {"effective_coordination_number": 3.89, "oxygen_bond_angstrom": 1.765, "share_of_its_oxygens_on_Si": 0.4, "share_of_its_oxygens_on_Hf": 0.73}}, "Si_O_Si_bridges": 43, "oxygens_on_one_Si": 10, "O_O_bonds": 0}, "structure_from_the_learned_potentials": {"cell_angstrom": [10.5, 10.5, 27.0], "elements": "O Si O Si O O O O O O Si O Si O O O O Si O Si O O O Si O O Si O O O O Si Si Si O O Si O Si O O O O O O O Si Si Si O Si O Si Si O Si O O O O Si O Si Si O O O O O O Si O O Hf O O Hf Hf Hf Hf O Hf O O Hf O Hf Hf Hf Hf O Hf O O O Hf O O Hf Hf O O O O O O O O O O O Hf Hf O O O O O Hf O Hf Hf O Hf Hf O O O Hf O O O O O O O Hf O O O O O O O O Al O O O Al Al O Al O", "tags": "0111001110100100101001000110011000001110001100011101000001111011111110112112122221121222211112211221122221221212112122212112111222211211111212111111111111", "positions_angstrom": [[3.092, 1.121, 7.397], [0.596, 7.092, 11.804], [5.248, 6.254, 9.611], [6.886, 9.424, 10.918], [2.183, 6.984, 5.605], [3.866, 6.94, 7.646], [1.828, 2.099, 9.507], [0.035, 6.576, 10.388], [3.176, 0.053, 11.313], [9.058, 6.115, 8.314], [2.45, 9.328, 10.536], [5.565, 9.463, 7.238], [1.804, 0.98, 8.362], [0.002, 4.323, 8.933], [3.583, 2.873, 5.582], [0.832, 9.074, 6.244], [0.759, 0.795, 11.58], [8.568, 6.41, 6.804], [1.913, 9.983, 9.147], [7.041, 9.083, 7.8], [3.903, 4.361, 7.879], [9.977, 6.9, 13.004], [1.005, 6.893, 7.917], [4.42, 4.039, 6.365], [9.868, 6.897, 5.915], [6.229, 8.004, 11.373], [4.574, 0.119, 12.101], [9.535, 0.22, 5.236], [8.294, 2.97, 7.865], [8.552, 1.981, 12.249], [3.678, 8.231, 10.331], [8.001, 0.454, 5.768], [0.483, 0.132, 5.97], [3.167, 1.306, 5.791], [6.786, 10.088, 5.031], [8.024, 4.979, 6.181], [3.075, 5.35, 11.686], [6.377, 3.434, 12.405], [7.952, 3.45, 11.951], [7.524, 7.674, 7.046], [7.779, 2.079, 5.59], [0.487, 0.898, 7.417], [7.214, 9.109, 9.375], [8.749, 4.552, 12.844], [7.997, 10.326, 7.298], [5.934, 3.531, 6.572], [3.774, 6.914, 6.001], [9.158, 3.356, 9.198], [0.668, 2.105, 10.676], [1.748, 6.046, 12.29], [7.532, 3.424, 6.514], [4.343, 6.306, 12.058], [3.947, 5.738, 8.753], [5.308, 9.598, 5.641], [4.627, 8.132, 5.29], [0.841, 7.464, 6.393], [4.285, 0.281, 5.224], [8.149, 3.877, 10.384], [4.398, 1.27, 13.264], [1.322, 8.534, 11.485], [8.386, 0.509, 12.964], [4.343, 5.45, 5.537], [0.029, 5.964, 8.909], [4.906, 7.271, 10.851], [9.807, 2.009, 9.781], [0.447, 4.819, 14.339], [0.749, 3.436, 11.586], [2.937, 5.336, 10.038], [8.144, 9.854, 11.806], [1.712, 0.873, 5.159], [9.476, 5.558, 13.878], [4.666, 9.273, 13.001], [3.764, 3.12, 19.963], [3.886, 9.832, 14.698], [5.157, 5.038, 14.477], [8.964, 8.366, 21.917], [1.411, 8.597, 16.722], [10.261, 3.115, 21.546], [2.35, 8.367, 20.445], [5.013, 3.115, 21.547], [6.485, 10.115, 20.155], [5.068, 3.162, 13.8], [8.447, 5.695, 15.161], [9.014, 6.614, 19.96], [9.203, 10.065, 17.806], [8.964, 1.368, 21.917], [10.261, 6.614, 21.545], [10.262, 10.114, 21.546], [7.598, 1.365, 20.442], [1.215, 5.094, 16.407], [2.956, 10.166, 16.756], [3.926, 3.05, 17.804], [6.338, 2.854, 15.447], [9.013, 10.114, 19.96], [3.715, 8.368, 21.921], [6.662, 4.994, 16.198], [7.774, 0.336, 16.774], [3.715, 4.872, 21.921], [2.349, 4.868, 20.446], [4.198, 6.59, 17.881], [0.648, 3.08, 16.422], [0.906, 4.865, 21.968], [3.715, 1.368, 21.92], [8.965, 4.867, 21.918], [1.236, 6.617, 20.156], [0.004, 8.41, 18.136], [9.015, 3.116, 19.959], [6.158, 8.364, 21.965], [10.39, 4.979, 18.012], [6.486, 3.115, 20.157], [0.324, 6.882, 16.221], [5.012, 10.114, 21.546], [1.736, 1.378, 15.98], [8.011, 8.318, 18.294], [6.157, 1.365, 21.968], [5.574, 6.708, 16.24], [1.236, 3.116, 20.158], [1.236, 10.117, 20.157], [7.599, 4.865, 20.442], [3.152, 4.037, 12.715], [2.348, 1.367, 20.446], [9.24, 6.735, 17.848], [5.331, 10.482, 15.933], [7.598, 8.366, 20.442], [4.648, 10.117, 17.872], [5.156, 4.627, 17.661], [3.061, 5.78, 16.135], [3.764, 10.116, 19.962], [5.012, 6.614, 21.546], [6.485, 6.615, 20.155], [3.765, 6.618, 19.961], [7.72, 5.326, 17.883], [1.271, 2.164, 14.059], [0.907, 8.366, 21.969], [2.043, 1.809, 18.232], [5.096, 1.508, 18.259], [0.182, 2.946, 18.351], [3.433, 2.517, 15.905], [2.481, 4.663, 18.299], [0.907, 1.365, 21.97], [2.573, 7.913, 18.174], [6.157, 4.864, 21.967], [5.167, 8.283, 18.274], [0.357, 10.362, 16.568], [9.534, 1.442, 18.364], [1.348, 3.681, 13.186], [7.123, 0.624, 13.945], [1.964, 10.346, 14.41], [9.717, 0.116, 13.76], [4.274, 6.457, 15.023], [0.796, 0.61, 13.278], [5.806, 0.154, 11.057], [6.755, 1.022, 15.585], [3.385, 7.983, 15.083]]}, "structure_after_r2SCAN": {"cell_angstrom": [10.5, 10.5, 27.0], "elements": "O Si O Si O O O O O O Si O Si O O O O Si O Si O O O Si O O Si O O O O Si Si Si O O Si O Si O O O O O O O Si Si Si O Si O Si Si O Si O O O O Si O Si Si O O O O O O Si O O Hf O O Hf Hf Hf Hf O Hf O O Hf O Hf Hf Hf Hf O Hf O O O Hf O O Hf Hf O O O O O O O O O O O Hf Hf O O O O O Hf O Hf Hf O Hf Hf O O O Hf O O O O O O O Hf O O O O O O O O Al O O O Al Al O Al O", "tags": "0111001110100100101001000110011000001110001100011101000001111011111110112112122221121222211112211221122221221212112122212112111222211211111212111111111111", "positions_angstrom": [[3.092, 1.121, 7.397], [0.632, 7.196, 11.729], [5.255, 6.265, 9.613], [6.948, 9.48, 10.867], [2.183, 6.984, 5.605], [3.866, 6.94, 7.646], [1.836, 2.13, 9.468], [0.071, 6.601, 10.356], [3.221, 0.143, 11.178], [9.058, 6.115, 8.314], [2.493, 9.378, 10.47], [5.565, 9.463, 7.238], [1.804, 0.98, 8.362], [0.024, 4.332, 8.889], [3.583, 2.873, 5.582], [0.832, 9.074, 6.244], [0.791, 0.835, 11.507], [8.568, 6.41, 6.804], [1.912, 9.978, 9.092], [7.041, 9.083, 7.8], [3.903, 4.361, 7.879], [9.989, 7.05, 12.899], [1.005, 6.893, 7.917], [4.42, 4.039, 6.365], [9.868, 6.897, 5.915], [6.292, 8.054, 11.331], [4.635, 0.218, 11.926], [9.535, 0.22, 5.236], [8.294, 2.97, 7.865], [8.694, 2.131, 12.25], [3.722, 8.283, 10.288], [8.001, 0.454, 5.768], [0.483, 0.132, 5.97], [3.167, 1.306, 5.791], [6.786, 10.088, 5.031], [8.024, 4.979, 6.181], [3.1, 5.462, 11.678], [6.403, 3.433, 12.334], [7.974, 3.555, 11.942], [7.524, 7.674, 7.046], [7.779, 2.079, 5.59], [0.487, 0.898, 7.417], [7.314, 9.082, 9.358], [8.642, 4.719, 12.891], [7.997, 10.326, 7.298], [5.934, 3.531, 6.572], [3.774, 6.914, 6.001], [9.169, 3.389, 9.176], [0.669, 2.151, 10.621], [1.8, 6.201, 12.262], [7.532, 3.424, 6.514], [4.366, 6.428, 12.07], [3.947, 5.738, 8.753], [5.308, 9.598, 5.641], [4.627, 8.132, 5.29], [0.841, 7.464, 6.393], [4.285, 0.281, 5.224], [8.216, 3.971, 10.379], [4.497, 1.355, 13.102], [1.351, 8.632, 11.422], [8.49, 0.637, 12.905], [4.343, 5.45, 5.537], [0.035, 5.968, 8.887], [4.954, 7.338, 10.816], [9.801, 2.032, 9.751], [0.471, 4.916, 14.137], [0.751, 3.508, 11.491], [2.949, 5.387, 10.045], [8.166, 9.98, 11.771], [1.712, 0.873, 5.159], [9.534, 5.726, 13.787], [4.746, 9.371, 12.832], [3.914, 3.389, 19.604], [4.105, 10.059, 14.537], [5.384, 5.186, 14.268], [9.114, 8.635, 21.559], [1.619, 8.854, 16.327], [10.411, 3.384, 21.187], [2.5, 8.636, 20.086], [5.163, 3.384, 21.189], [6.635, 10.384, 19.797], [5.067, 3.285, 13.768], [8.676, 6.001, 15.182], [9.163, 6.884, 19.601], [9.431, 10.327, 17.528], [9.114, 1.637, 21.559], [10.411, 6.884, 21.187], [10.412, 10.383, 21.188], [7.748, 1.634, 20.083], [1.419, 5.373, 16.079], [3.175, 10.455, 16.545], [4.093, 3.335, 17.471], [6.477, 3.088, 15.368], [9.163, 10.383, 19.602], [3.865, 8.637, 21.562], [6.791, 5.164, 16.038], [7.899, 0.821, 16.844], [3.865, 5.141, 21.563], [2.499, 5.138, 20.087], [4.397, 6.974, 17.526], [0.92, 3.343, 16.123], [1.055, 5.135, 21.609], [3.865, 1.638, 21.562], [9.114, 5.136, 21.56], [1.386, 6.886, 19.798], [0.153, 8.603, 17.711], [9.165, 3.385, 19.601], [6.308, 8.634, 21.607], [10.515, 5.304, 17.622], [6.636, 3.384, 19.798], [0.606, 7.161, 15.764], [5.162, 10.384, 21.188], [1.918, 1.575, 15.801], [8.178, 8.59, 17.924], [6.307, 1.634, 21.61], [5.811, 6.932, 15.931], [1.385, 3.385, 19.8], [1.386, 10.386, 19.799], [7.749, 5.134, 20.084], [3.166, 4.146, 12.686], [2.498, 1.636, 20.087], [9.338, 6.981, 17.381], [5.56, 10.696, 15.752], [7.748, 8.635, 20.084], [4.883, 10.427, 17.66], [5.27, 4.959, 17.458], [3.284, 5.901, 15.756], [3.914, 10.386, 19.603], [5.162, 6.884, 21.187], [6.635, 6.884, 19.796], [3.914, 6.887, 19.603], [7.856, 5.503, 17.727], [1.357, 2.198, 13.894], [1.056, 8.635, 21.611], [2.31, 2.095, 17.903], [5.289, 1.841, 17.963], [0.391, 3.301, 18.023], [3.687, 2.722, 15.522], [2.533, 4.85, 17.95], [1.056, 1.634, 21.611], [2.738, 8.188, 17.84], [6.307, 5.133, 21.609], [5.4, 8.574, 17.992], [0.534, 10.606, 16.251], [10.06, 1.625, 18.129], [1.365, 3.73, 13.069], [7.27, 0.805, 13.922], [2.111, 10.36, 14.267], [9.805, 0.154, 13.681], [4.508, 6.652, 14.706], [0.886, 0.611, 13.192], [5.859, 0.209, 10.88], [6.927, 1.313, 15.528], [3.669, 8.202, 15.062]]}, "run_times": ["melt and quench of 2 cells with the learned potential PET-MAD, 64 runs (154 atoms): 1,910 to 7,190 s each on 4 vCPUs (AMD EPYC, Intel Xeon).", "r²SCAN relaxation, 128 runs (154 atoms): 103 to 840 s each on 16 vCPUs (AMD EPYC, Intel Xeon).", "HSE06 single point, 4 runs (154 atoms): 361 to 595 s each on 16 vCPUs (AMD EPYC)."]}